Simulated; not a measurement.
{"formula": "Ni3AlB", "space_group": "P6_3/mmc", "property": "relaxed structure and formation energy", "method": {"name": "r²SCAN", "program": "dft", "known_error": "On alloys and other crystals with few anions or none in our tests, it missed measured formation enthalpies by 0.05 eV per atom and volumes by 1.5% on average. Its competing phases and elements may have used any of our builds. Put on one zero, their energies agreed within 0.13 meV per atom in nine of ten, but about one magnetic run in fifty ended in another state."}, "notes": ["A learned potential took the relaxation's first steps, and DFT finished it. No distortion of lower symmetry was looked for, except any that an order of spins or orbitals brings, so the crystal may be unstable against one.", "The hull is built from a list of measured and predicted phases of these elements, in the same method. Most of those were relaxed by a learned potential and then loosely by DFT, which in a few left the potential's cell as it was.", "In our tests the cohesive energies of 22 transition metals missed by 0.4 eV per atom on average, and a compound carries its elements' errors in proportion.", "The states at the Fermi level are averaged over about 0.1 eV.", "The formation energy is relative to ferromagnetic fcc Ni, fcc Al and α-rhombohedral B.", "Our list of phases has no other structure of this formula, so none was compared."], "structure": {"cell": {"a": 5.404, "c": 4.066}, "sites": [["Ni", "6h", 0.8187, 0.6374, 0.25], ["Al", "2c", "1/3", "2/3", 0.25], ["B", "2a", 0, 0, 0]], "relaxed_in": "r²SCAN", "before_relaxation": {"source": "a calculated one from the Alexandria database", "space_group": "P6_3/mmc", "cell": {"a": 5.472, "c": 4.078}, "sites": [["Ni", "6h", 0.8186, 0.6372, 0.25], ["Al", "2c", "1/3", "2/3", 0.25], ["B", "2a", 0, 0, 0]]}}, "values": {"formation_energy_eV_per_atom": -0.354, "energy_above_hull_meV_per_atom": 101, "cohesive_energy_eV_per_atom": 5.1, "band_gap_eV": 0.0, "states_at_fermi_level_per_eV_per_atom": 0.53, "unenhanced_sommerfeld_coefficient_mJ_per_K2_per_mol_of_atoms": 1.25, "density_g_per_cm3": 6.91, "volume_Å3_per_atom": 10.28, "magnetic_order": "none", "dimensions_of_bonding": 3, "is_polar": false, "nearest_neighbours_Å": {"Ni–B": 1.98, "Ni–Al": 2.48}, "neighbours": {"Ni": "2 B at 1.98 Å (62° apart), 6 Ni (2 at 2.47 and 4 at 2.65 Å) and 4 Al (2 at 2.48 and 2 at 2.71 Å)", "Al": "12 Ni (6 at 2.48 and 6 at 2.71 Å) [anticuboctahedron]", "B": "6 Ni at 1.98 Å and 2 B at 2.03 Å"}, "shortest_distances_of_other_pairs_Å": {"Al–Al": 3.72}, "lowest_mixture_of_other_formulas": [{"formula": "Ni20Al3B6", "space_group": "Fm-3m", "share_of_atoms": 0.414, "formation_energy_eV_per_atom": -0.395, "structure_is_from": "the Materials Project"}, {"formula": "Ni12AlB8", "space_group": "Cmce", "share_of_atoms": 0.3, "formation_energy_eV_per_atom": -0.328, "structure_is_from": "the Materials Project"}, {"formula": "NiAl", "space_group": "Pm-3m", "share_of_atoms": 0.286, "formation_energy_eV_per_atom": -0.676, "structure_is_from": "the Materials Project"}], "energy_above_that_mixture_meV_per_atom": 101}, "notes_on_the_results": {"notes": ["No lower state came from starting with parallel or opposed spins."]}, "run_times": {"relaxation_and_ground_state": ["The learned potential PET-OMat, first guess at the structure, which DFT may not use (10 atoms): 11 s on 4 vCPUs (AMD EPYC).", "r²SCAN single point, 11 runs (10 atoms): from 5 s (490 k-points, light settings) to 28 s (441 k-points, spin-polarised, light settings) on 4 vCPUs (AMD EPYC), summing to 2.3 min.", "r²SCAN single point, 2 runs (20 atoms, spin-polarised, light settings): 8 s (245 k-points) and 13 s (216 k-points) on 16 vCPUs (AMD EPYC).", "r²SCAN relaxation (10 atoms, 441 k-points, 8 steps): 17 s on 4 vCPUs (AMD EPYC).", "r²SCAN relaxation (10 atoms, 972 k-points, 4 steps): 8 s on 16 vCPUs (AMD EPYC).", "r²SCAN single point with band energies (10 atoms, 640 k-points, bands at 171 k-points): 18 s on 4 vCPUs (AMD EPYC).", "Together these used 20 vCPU-minutes."]}}